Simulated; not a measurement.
{"material": "amorphous Si₂N₂O", "defect": "interstitial Mg", "method": "These results are calculated by density functional theory, in the hybrid HSE06 unless a key names another functional. The film is modelled by 6 periodic cells, with no surface, which were chosen from 32 for a low energy, a wide gap and few dangling bonds. First the learned potential PET-MAD-S 1.6 quenched 1 from the melt at about 60 K/ps, with springs to keep hot anions from pairing; learned NEP potentials quenched 5 from the melt at about 4 K/ps and a chosen density, with springs against gas molecules, and the learned PET-MAD-S 1.6 annealed those. r²SCAN then aged each by keeping whichever of over 100 local disturbances lowered it, and r²SCAN+rVV10 relaxed it to zero stress. Plain r²SCAN then relaxed its atoms once more. Each site is a random hollow of a cell. The film only relaxes about the defect, and isn't melted or annealed with it, so an impurity that was there during growth may be bonded otherwise. The search can move the defect by a bond or more, and to another place at each charge. Our plane-wave PAW DFT code relaxed each charge at fixed volume and spin, first in r²SCAN (500 eV) from distorted starts and from the neighbouring charges' structures, and then in HSE06 (450 eV) from the best of those, at the k-point (¼, ¼, ¼), with Γ too for the band edges. Spin–orbit coupling and zero-point motion are left out. Charged cells have Kumagai and Oba's correction, and vertical levels that of Gake et al., both in our own code, with the film's dielectric constants from perturbation theory in r²SCAN, at Γ in one to three of its cells.", "known_error": "In our tests, mostly on vacancies, H and main-group guests in oxides and nitrides, a site's thermodynamic level in HSE06 moved by 0.05 eV in VASP at the same structures (root mean square), by 0.2 in a cell four times as large, and by 0.2 with 60% more starts, which moved a mean of six sites by 0.1. Most hardly moved, and a few by 1 eV or more. Those starts moved HSE06's vertical levels by 0.4 eV, and formation energies in both HSE06 and r²SCAN by 0.2, apart from two sites in Si₃N₄. Where we compared them, HSE06's gaps of such cells lay from about 1.5 eV under measured ones (SiO₂ and AlN) to about 1 over (Nb₂O₅), so whether a level near an edge is in a real film's gap isn't settled.", "check_against_measurements": "We found no measured level of an identified defect in an amorphous nitride. In HSE06, eleven vertical levels in amorphous oxides were 0.9 eV from measured absorption, photoemission and detrapping energies (root mean square), which misses our bar of 0.6, though an absorption also has the attraction that these leave out. The error in a change was 1.2 eV, against 2.1 for predicting none. HSE06's thermodynamic levels in two silicate glasses failed against redox potentials in melts: under 80% of pairs were in order, and changes were worse than predicting none. A melt compensates each charge and these cells don't, and the errors follow the defect's charge, by about 1 eV for each unit.", "definitions": "A level is the Fermi level at which two relaxed charges are equal in energy, whatever barrier lies between them. A vertical level keeps the atoms of its first charge, and has no attraction between electron and hole. Each method's edges are its own highest filled and lowest empty levels of the same cell with nothing added. They can be tail states, and they and the film's own traps can lie on the miscoordinated atoms that a fast quench leaves. U is the level at which a charge gains an electron less that at which it loses one. It is given only at sites where every carrier is on or beside the defect, and the spin on the Mg changes in both steps with no bond between anions made or broken, so its mean needn't be the difference of the mean levels. A carrier counts as spread if under about half of it lies in a sphere of 15 atoms' volume. So small a cell can't hold a shallow, hydrogen-like state. A state with no unpaired electron is spin-restricted. Each method has its own state of each charge, which is the lowest that it found, except that one with a spread carrier has to be 0.7 eV lower to count, and one with a carrier trapped elsewhere 0.5 eV. Charges that weren't tried can be lower, as the film itself can trap further carriers. A bond is any contact within 0.45 Å of the covalent radii's sum that no third atom bridges at over 80°. Formation energies have the Fermi level at the method's own valence edge, and exchange atoms with hcp Mg. They leave out what the glass itself gained, where undoing the defect shows a gain. If the Mg held all the change, its formal valence would be the charge. An atom's spin or share is that in its Voronoi cell.", "charges_tried": ["+2", "+1", "0"], "site": "3 of 6", "place_angstrom": [9.61, 2.68, 8.81], "the_host_cells_atoms_by_number_of_bonds_in_r2scan": {"N": {"2": 1, "3": 42, "4": 1}, "O": {"2": 22}, "Si": {"4": 44}}, "structure_before_relaxing_made_from_the_r2scan_host": {"lattice_angstrom": [[10.882, 0.043, 0.028], [0.043, 10.531, -0.112], [0.028, -0.112, 10.928]], "positions_angstrom": {"N1": [3.54, 1.75, 7.59], "N2": [4.37, 1.35, 4.31], "N3": [6.91, 5.54, 5.62], "N4": [8.77, 7.48, 9.7], "N5": [7.25, 0.51, 3.97], "N6": [9.35, 7.92, 1.51], "N7": [2.83, 6.59, 3.69], "N8": [6.58, 8.0, 3.61], "N9": [4.87, 3.47, 5.88], "N10": [1.33, 0.74, 10.61], "N11": [2.66, 8.43, 6.0], "N12": [3.5, 10.51, 1.54], "N13": [9.22, 5.3, 0.28], "N14": [0.47, 10.29, 5.78], "N15": [8.69, 10.05, 10.65], "N16": [6.85, 6.48, 1.31], "N17": [10.92, 7.11, 3.71], "N18": [3.89, 5.09, 1.37], "N19": [2.04, 6.16, 10.32], "N20": [1.95, 9.88, 8.11], "N21": [6.34, 1.31, 6.62], "N22": [5.47, 5.63, 9.98], "N23": [1.88, 7.98, 1.6], "N24": [10.77, 5.55, 8.6], "N25": [2.93, 4.0, 3.85], "N26": [4.69, 7.68, 1.34], "N27": [8.09, 1.67, 8.77], "N28": [4.8, 7.43, 5.56], "N29": [6.72, 2.89, 4.08], "N30": [7.58, 9.65, 8.17], "N31": [2.05, 2.85, 5.73], "N32": [10.25, -0.04, 8.55], "N33": [5.35, 5.42, 3.75], "N34": [8.02, 5.11, 8.52], "N35": [9.54, 5.86, 6.01], "N36": [0.86, 2.49, 1.92], "N37": [0.3, 8.65, 10.29], "N38": [3.69, 9.12, 3.49], "N39": [1.55, 3.73, 10.6], "N40": [7.3, 3.44, 10.73], "N41": [10.88, 4.27, 4.09], "N42": [4.73, 9.72, 7.41], "N43": [5.84, 3.13, 8.7], "N44": [8.96, 3.05, 2.29], "O45": [6.29, 0.71, 10.39], "O46": [0.34, 7.77, 7.07], "O47": [1.95, 0.72, 3.89], "O48": [6.03, 8.27, 9.91], "O49": [2.86, 8.91, 10.51], "O50": [10.34, 1.63, 4.09], "O51": [3.95, 7.26, 8.25], "O52": [1.28, 5.48, 6.0], "O53": [9.19, 1.22, 6.46], "O54": [0.64, 2.01, 7.7], "O55": [7.22, 1.41, 1.57], "O56": [8.78, 5.78, 3.1], "O57": [8.95, 8.87, 4.18], "O58": [8.04, 3.49, 6.53], "O59": [10.03, 2.57, 10.71], "O60": [1.28, 5.42, 1.89], "O61": [6.84, 9.31, 5.75], "O62": [6.55, 7.17, 7.9], "O63": [6.74, 9.43, 1.44], "O64": [3.84, 0.51, 9.84], "O65": [0.08, 9.72, 2.98], "O66": [2.2, 4.15, 8.12], "Si67": [9.97, 5.73, 4.25], "Si68": [1.35, 4.88, 9.32], "Si69": [1.69, 7.78, 10.83], "Si70": [1.44, 6.79, 2.74], "Si71": [4.1, 8.18, 6.9], "Si72": [7.39, 8.16, 8.93], "Si73": [6.05, 1.45, 4.75], "Si74": [6.26, 7.97, 1.94], "Si75": [8.14, 5.13, 6.73], "Si76": [8.88, 3.58, 0.58], "Si77": [2.27, 5.05, 0.65], "Si78": [10.57, 2.9, 3.01], "Si79": [2.83, 0.15, 0.1], "Si80": [5.19, 6.1, 0.76], "Si81": [2.08, 2.7, 7.38], "Si82": [3.43, 8.73, 1.81], "Si83": [6.05, 4.27, 4.82], "Si84": [6.04, 6.73, 4.68], "Si85": [7.97, 2.02, 7.12], "Si86": [0.76, 10.09, 9.39], "Si87": [3.78, 5.25, 3.12], "Si88": [1.28, 9.05, 6.69], "Si89": [0.08, 6.16, 6.92], "Si90": [3.43, 7.88, 4.6], "Si91": [3.47, 0.17, 8.29], "Si92": [5.33, 7.04, 9.05], "Si93": [7.73, 2.02, 2.98], "Si94": [10.62, 0.82, 7.11], "Si95": [6.78, 2.12, 9.77], "Si96": [1.5, 4.24, 4.89], "Si97": [6.36, 10.09, 7.05], "Si98": [6.67, 4.49, 9.46], "Si99": [7.17, 0.12, 0.64], "Si100": [3.39, 0.25, 3.37], "Si101": [0.43, 0.3, 4.22], "Si102": [3.54, 2.79, 4.89], "Si103": [10.03, 8.44, 3.06], "Si104": [8.55, 6.32, 1.54], "Si105": [0.7, 2.42, 0.31], "Si106": [5.05, 2.54, 7.3], "Si107": [9.27, 5.8, 9.52], "Si108": [8.68, 0.1, 9.11], "Si109": [9.56, 8.53, 10.86], "Si110": [7.42, 9.37, 4.25], "Mg111": [9.61, 2.68, 8.81]}}, "gap_in_hse06_ev": 4.23, "gap_in_r2scan_ev": 3.28, "levels": [{"charges": "+2/+1", "above_valence_edge_in_hse06_ev": 2.52, "below_conduction_edge_in_hse06_ev": 1.71, "above_valence_edge_in_r2scan_ev": 1.81, "notes_on_hse06": ["Here a carrier lies mainly on the film's atoms beyond the defect's first neighbours at charge +1, in a trap that the film has anyway or that the defect made."]}, {"charges": "+1/0", "above_valence_edge_in_hse06_ev": 1.53, "below_conduction_edge_in_hse06_ev": 2.71, "above_valence_edge_in_r2scan_ev": 1.02, "notes_on_hse06": ["Here a carrier lies mainly on the film's atoms beyond the defect's first neighbours at charge +1, in a trap that the film has anyway or that the defect made."]}, {"charges": "+2/0", "above_valence_edge_in_hse06_ev": 2.02, "below_conduction_edge_in_hse06_ev": 2.21, "above_valence_edge_in_r2scan_ev": 1.41}], "vertical_levels": [{"from_charge": "0", "to_charge": "+1", "above_valence_edge_in_hse06_ev": -0.56, "below_conduction_edge_in_hse06_ev": 4.79, "notes_on_hse06": ["Here it lies within the valence band."]}], "states_in_hse06": [{"charge": "+2", "unpaired_electrons": 0, "lowest_of_the_charges_tried_at_fermi_levels": "below 2.02 eV", "formation_energy_in_r2scan_ev": -1.52, "correction_included_in_hse06_ev": 1.37, "bonds_of_the_added_Mg": "O at 2.02, O at 2.12, N at 2.21, N at 2.36, N at 2.50 Å", "unpaired_electrons_tried_in_either_method": [0], "starts": {"HSE06": 1, "r²SCAN": 8}, "largest_force_ev_per_angstrom": 0.03, "relaxed_positions_of_atoms_that_moved_over_0.15_angstrom": {"N24": [10.74, 5.4, 8.62], "O54": [0.46, 2.12, 7.65], "O58": [8.24, 3.46, 6.59], "O59": [10.06, 2.71, 10.62], "Mg111": [9.81, 3.23, 8.68]}}, {"charge": "+1", "unpaired_electrons": 1, "carriers": "some trapped elsewhere in the film", "formation_energy_in_r2scan_ev": 0.29, "correction_included_in_hse06_ev": 0.49, "bonds_of_the_added_Mg": "O at 2.07, O at 2.08, O at 2.11, N at 2.23, N at 2.38, N at 2.54 Å", "atoms_with_most_spin": [{"atom": "Si85", "spin": 0.47, "from_the_added_atom_angstrom": 2.7, "bonds": "O at 1.65, O at 1.72, N at 1.81, N at 2.03 Å"}, {"atom": "N21", "spin": 0.14, "from_the_added_atom_angstrom": 4.6, "bonds": "Si at 1.77, Si at 1.84, Si at 1.85, Si at 2.03 Å"}, {"atom": "O58", "spin": 0.13, "from_the_added_atom_angstrom": 2.1, "bonds": "Si at 1.68, Si at 1.72, Mg at 2.08 Å"}], "other_minima": [{"uncorrected_energy_over_this_in_hse06_ev": 0.58, "unpaired_electrons": 1, "carriers": "on or beside the defect"}], "unpaired_electrons_tried_in_either_method": [1], "starts": {"HSE06": 3, "r²SCAN": 13}, "largest_force_ev_per_angstrom": 0.022, "relaxed_positions_of_atoms_that_moved_over_0.15_angstrom": {"N3": [6.98, 5.41, 5.67], "N21": [6.19, 1.19, 6.6], "N35": [9.56, 6.01, 6.0], "O53": [9.06, 1.11, 6.41], "O54": [0.48, 2.08, 7.65], "O58": [8.94, 3.56, 6.75], "O59": [10.05, 2.72, 10.6], "Si85": [7.93, 2.18, 6.95], "Mg111": [9.82, 3.23, 8.61]}}, {"charge": "0", "unpaired_electrons": 0, "carriers": "on or beside the defect", "lowest_of_the_charges_tried_at_fermi_levels": "above 2.02 eV", "formation_energy_in_r2scan_ev": 1.31, "bonds_of_the_added_Mg": "O at 1.92, O at 1.99, N at 2.48, N at 2.51, Si at 2.70 Å", "unpaired_electrons_tried_in_either_method": [0, 2], "starts": {"HSE06": 1, "r²SCAN": 30}, "largest_force_ev_per_angstrom": 0.017, "relaxed_positions_of_atoms_that_moved_over_0.15_angstrom": {"N31": [2.01, 2.86, 5.91], "N32": [10.29, 0.1, 8.47], "O53": [8.66, 0.49, 6.3], "O54": [-0.89, 2.2, 6.86], "O58": [7.88, 3.46, 6.45], "O66": [2.48, 4.37, 8.15], "Si68": [1.5, 4.94, 9.31], "Si81": [2.09, 2.77, 7.65], "Si85": [8.19, 1.96, 6.95], "Si94": [10.22, 0.61, 6.78], "Mg111": [10.49, 2.59, 8.71]}}]}